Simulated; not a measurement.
{"formula": "CsLuTe3O8", "space_group": "R-3", "property": "electric field gradients and quadrupole couplings", "method": {"name": "r²SCAN", "program": "dft", "known_error": "In our tests on 74 crystals, 83 quadrupole couplings of various elements lay typically 10% from the measured ones, and within 25% four times in five, though small ones can be far off."}, "notes": ["The gradients are for atoms at rest. Vzz is the tensor's principal value of largest size. A coupling is the size of eQVzz/h, for the isotope's tabulated quadrupole moment Q (Stone, IAEA, INDC(NDS)-0833, 2021). A site's number counts its element's sites in the structure's order.", "Spin–orbit coupling is left out, which can move the gradients at and beside Lu and Te. In our tests it moved some heavy elements' by next to nothing, and Bi's in Bi₂Se₃ by over half.", "The remaining notes are on the crystal's structure and ground state.", "The gap in r²SCAN is typically 20 to 30% too narrow, by our tests."], "structure": {"cell": {"a": 7.318, "c": 28.879}, "sites": [["Cs", "6c", 0, 0, 0.1422], ["Lu", "3a", 0, 0, 0], ["Lu", "3b", 0, 0, 0.5], ["Te", "18f", 0.0009, 0.493, 0.94], ["O", "6c", 0, 0, 0.2591], ["O", "6c", 0, 0, 0.3815], ["O", "18f", 0.0075, 0.2453, 0.9523], ["O", "18f", 0.0468, 0.5379, 0.1232]], "relaxed_in": "r²SCAN", "starting_structure": "a guess, made by putting other elements into another crystal's structure, and relaxing or resizing it with learned potentials"}, "values": {"sites": {"Cs": {"Vzz_1e21_V_per_m2": -8.97, "asymmetry": 0.0, "isotope": "133Cs", "quadrupole_coupling_size_MHz": 0.744, "highest_NQR_line_MHz": 0.159}, "Lu1": {"Vzz_1e21_V_per_m2": -1.08, "asymmetry": 0.0, "isotope": "175Lu", "quadrupole_coupling_size_MHz": 91.4, "highest_NQR_line_MHz": 19.6}, "Lu2": {"Vzz_1e21_V_per_m2": -4.75, "asymmetry": 0.0, "isotope": "175Lu", "quadrupole_coupling_size_MHz": 401, "highest_NQR_line_MHz": 85.8}, "Te": {"Vzz_1e21_V_per_m2": -50.3, "asymmetry": 0.66}, "O1": {"Vzz_1e21_V_per_m2": -8.33, "asymmetry": 0.0, "Vzz_axis": "along c", "isotope": "17O", "quadrupole_coupling_size_MHz": 5.16, "highest_NQR_line_MHz": 1.55}, "O2": {"Vzz_1e21_V_per_m2": -7.64, "asymmetry": 0.0, "Vzz_axis": "along c", "isotope": "17O", "quadrupole_coupling_size_MHz": 4.73, "highest_NQR_line_MHz": 1.42}, "O3": {"Vzz_1e21_V_per_m2": 11.3, "asymmetry": 0.03, "Vzz_axis": "towards a neighbouring Te", "isotope": "17O", "quadrupole_coupling_size_MHz": 7.02, "highest_NQR_line_MHz": 2.11}, "O4": {"Vzz_1e21_V_per_m2": 11.6, "asymmetry": 0.19, "Vzz_axis": "towards a neighbouring Te", "isotope": "17O", "quadrupole_coupling_size_MHz": 7.18, "highest_NQR_line_MHz": 2.14}}}, "ground_state": {"method": "r²SCAN", "program": "dft", "energy_above_hull_meV_per_atom": 0, "magnetic_order": "none"}, "notes_on_the_results": {"notes": ["By Löwdin's projections, O1's p orbital along the axis of Vzz holds 1.84 electrons, and the two across it 1.60 each on average; O3's p orbital along the axis of Vzz holds 1.47 electrons, and the two across it 1.79 each on average; O4's p orbital along the axis of Vzz holds 1.45 electrons, and the two across it 1.78 each on average. These counts move charge from anions to cations, so they compare only between sites with like neighbours, and to about 0.03 electron. In our tests such counts followed large changes of a gradient, but not always those of about 10%."]}, "run_times": {"this_property": ["r²SCAN single point with electric field gradients (26 atoms, 81 k-points): 6 s on 16 vCPUs (AMD EPYC).", "r²SCAN single point (26 atoms, 81 k-points): 18 s on 16 vCPUs (Intel Xeon).", "Together these used 6.4 vCPU-minutes."]}}